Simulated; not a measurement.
{"formula": "CsBi(SO4)2", "space_group": "R-3", "property": "band gap", "method": {"name": "HSE06, without phonons or spin–orbit coupling, but for the values that name the coupling", "program": "dft", "known_error": "In our tests on 56 compounds of Tl, Pb or Bi, HSE06 without spin–orbit coupling missed the measured gap by 0.5 eV on average, and was usually too wide."}, "notes": ["HSE06's band edges were sought on its k-mesh, at points where the ground state's bands lie at or near their edges, and where its own levels pointed to a narrower gap. So a place that symmetry doesn't fix is usually taken from those bands, and is only rough.", "The change that spin–orbit coupling makes to the gap is from HSE06 made self-consistent with it.", "In our tests on 16 gaps under 4 eV, HSE06 with the coupling was 0.2 eV narrower than measured on average, and it can be 1 eV narrower in an ionic crystal.", "Coordinates of k are in the reciprocal axes of the conventional cell."], "caution": "The crystal's structure or ground state is in some doubt; see the notes after the results.", "values": {"band_gap_eV": 5.98, "gap_type": "indirect, but nearly direct", "valence_top_at": "near k = (0, 0.25, 0.5)", "conduction_bottom_at": "zone-boundary point k = (0, 0, 1.5)", "least_direct_gap_eV": 6.01, "least_direct_gap_at": "zone-boundary point k = (0, 0, 1.5)", "band_gap_with_spin_orbit_eV": 4.64, "least_direct_gap_with_spin_orbit_eV": 4.66}, "structure": {"cell": {"a": 5.167, "c": 26.391}, "sites": [["Cs", "3a", 0, 0, 0], ["Bi", "3b", 0, 0, 0.5], ["S", "6c", 0, 0, 0.2393], ["O", "6c", 0, 0, 0.2942], ["O", "18f", 0, 0.2713, 0.2196]], "relaxed_in": "r²SCAN", "starting_structure": "a calculated one from the Alexandria database"}, "ground_state": {"method": "r²SCAN", "program": "dft", "energy_above_hull_meV_per_atom": 23, "band_gap_eV": 5.06, "band_gap_with_spin_orbit_eV": 3.75, "magnetic_order": "none"}, "notes_on_the_results": {"notes": ["The remaining notes are on the crystal's structure and ground state.", "The crystal lies 23 meV per atom above another structure of this formula, one built by analogy with a form of TlBiS₂O₈, in space group C2/c."]}, "run_times": {"this_property": ["HSE06 single point with band energies, 2 runs (12 atoms): 12 s (25 k-points, bands at 3 k-points) and 20 s (32 k-points, bands at 2 k-points) on 16 vCPUs.", "HSE06+SOC single point with band energies (12 atoms, 25 k-points, bands at 3 k-points): 71 s on 16 vCPUs (AMD EPYC).", "Together these used 27 vCPU-minutes."]}}